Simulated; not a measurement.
{"material": "amorphous Ta₈₀Ti₂₀ oxide", "family": "optical oxide films and glasses", "design": {"base": "Ta", "second": "Ti", "second_percent": 20, "third": null, "third_percent": 0, "fourth": null, "fourth_percent": 0}, "nominal_atomic_percent": {"O": 70.59, "Ta": 23.53, "Ti": 5.88}, "method": "One cell of this glass, which learned potentials quenched from the melt and DFT then relaxed. One cell's values scatter about the glass's. Springs kept the hot anions from pairing. So fast a quench leaves more disorder than a real glass has, and the composition may really crystallise or unmix. VASP then calculated the cells in r²SCAN+rVV10 at one k-point, without spin. A cell counts as relaxed if no force is over 0.15 eV/Å. A learned potential proposes how the ions follow a strain or a field, and directions in which it slides are pinned. That can leave one cell's modulus a fifth too high. The moduli are Voigt's averages, an upper bound. Neighbours are counted within 1.32 times the cation's usual distance to its three nearest anions, and their means are over the cations. The mean bond length averages each kind of bond's median. The formation energy is from the elements' crystals and molecules, whose runs had their own cutoff and k-meshes, with no correction. The electrons' responses are plain r²SCAN's. The spectrum is of independent electrons on a finer mesh, with the empty bands raised by HSE06's shift. Tauc's line is fitted where α is 30,000 to 200,000 per cm, and no gap is given where it ends well below the cells' lowest transitions. The index is at 633 nm, from ε∞ in a finite field, with that spectrum's dispersion.", "check_against_measurements": {"summary": "Against measurements on dense films and bulk glasses of oxides and oxynitrides, this method's mean error, and its root-mean-square error in a change, were: density 1% low and 5% (45 cases); Young's modulus 18% low and 21% (29 cases); index 1% high and 3% (34 cases); dielectric constant κ 3% low and 37% (76 cases); Tauc gap 13% low and 23% (31 cases, and 1 with no value). Over amorphous materials of all sorts, they were 1% high and 2% for 50 bond lengths, and 1% high and 13% for 53 coordination numbers. No formation energy or thermal conductivity was compared.", "properties": {"density": {"bar": "met", "least_change_taken_as_resolved": "12%"}, "Young's modulus": {"bar": "missed, with an error in a change of 21% (23% among films), against a bar of 11% and 64% for predicting no change", "least_change_taken_as_resolved": "26%"}, "refractive index": {"bar": "missed, with an error in a change of 4.1% among films, against a bar of 3.5% and 19% for predicting no change", "least_change_taken_as_resolved": "7%"}, "dielectric constant κ": {"bar": "missed, with an error in a change of 37% (45% among films), against a bar of 15% and 90% for predicting no change", "least_change_taken_as_resolved": "57%"}, "Tauc gap": {"bar": "missed, with an error in a change of 23%, against a bar of 9% and 39% for predicting no change", "least_change_taken_as_resolved": "26%"}, "mean bond length": {"bar": "missed, with an error in a change of 2.7% among films, against a bar of 2% and 22% for predicting no change", "least_change_taken_as_resolved": "4%"}, "mean coordination number": {"bar": "missed, with an error in a change of 13% (15% among films), against a bar of 10% and 69% for predicting no change", "least_change_taken_as_resolved": "17%"}}}, "atoms_in_the_cell": {"O": 72, "Ta": 24, "Ti": 6}, "density_g_per_cm3": 6.277, "youngs_modulus_gpa": 75.553, "mean_coordination": 5.333, "mean_bond_length_angstrom": 1.919, "formation_energy_ev_per_atom": -3.032, "static_dielectric_constant": 15.685, "refractive_index": 2.042, "tauc_gap_ev": 4.544, "bulk_modulus_gpa": 45.84, "shear_modulus_gpa": 30.831, "electronic_dielectric_constant": 3.994, "hse06_gap_between_levels_at_gamma_ev": 4.488, "failures": [], "structure_from_the_learned_potential": {"cubic_cell_side_angstrom": 11.566, "positions_angstrom": {"O": [[7.547, 0.365, 5.57], [1.167, 9.969, 3.602], [3.668, 6.522, 1.317], [1.437, 0.516, 1.796], [9.928, 5.191, 9.426], [11.219, 10.827, 8.694], [0.592, 1.294, 4.347], [6.774, 9.815, 6.827], [9.38, 5.54, 2.762], [8.529, 5.434, 11.48], [6.827, 2.207, 7.153], [1.518, 7.57, 5.711], [10.983, 6.525, 0.818], [11.299, 4.757, 5.907], [3.94, 8.721, 6.012], [3.629, 6.109, 6.136], [3.793, 6.411, 8.582], [0.608, 4.834, 10.466], [8.156, 5.109, 7.022], [5.695, 4.765, 8.281], [9.743, 8.354, 2.641], [8.382, 10.375, 3.717], [3.059, 10.785, 5.011], [3.399, 4.741, 4.031], [3.213, 1.725, 3.892], [2.656, 9.456, 0.443], [5.57, 9.515, 4.141], [4.979, 7.959, 10.233], [3.69, 2.918, 6.3], [10.704, 3.327, 3.745], [6.464, 11.451, 2.167], [8.008, 2.958, 10.231], [3.575, 11.015, 2.371], [2.724, 4.219, 8.208], [6.528, 0.81, 9.464], [2.314, 7.133, 10.629], [1.067, 10.001, 6.315], [7.506, 7.838, 4.881], [10.233, 7.15, 7.446], [8.774, 1.637, 3.031], [3.045, 7.797, 3.477], [3.362, 4.569, 10.731], [5.882, 7.257, 7.254], [10.153, 1.903, 8.815], [10.48, 7.256, 4.747], [7.639, 6.996, 9.169], [5.464, 2.875, 11.353], [10.231, 3.65, 0.967], [0.972, 2.727, 6.62], [9.816, 0.569, 10.85], [1.119, 2.147, 9.344], [0.817, 6.223, 3.191], [8.459, 11.561, 8.178], [7.509, 3.574, 1.572], [3.106, 1.816, 0.215], [1.232, 11.483, 10.854], [2.188, 0.432, 7.548], [4.872, 11.334, 7.353], [3.928, 1.896, 8.974], [2.215, 4.38, 1.667], [2.864, 9.132, 8.162], [4.695, 3.435, 2.294], [5.964, 5.492, 10.798], [1.299, 6.47, 7.938], [9.313, 2.811, 6.123], [5.661, 4.192, 5.557], [10.695, 0.736, 6.169], [7.962, 3.917, 4.247], [5.218, 8.753, 1.233], [6.016, 1.842, 4.112], [9.778, 9.543, 5.956], [4.337, 11.318, 11.16]], "Ta": [[7.173, 4.125, 11.397], [2.291, 2.323, 7.881], [9.125, 3.64, 2.709], [11.071, 2.597, 5.45], [3.574, 3.509, 0.728], [11.511, 6.52, 6.225], [4.488, 3.014, 4.171], [5.789, 6.554, 9.209], [2.623, 5.941, 2.858], [11.43, 0.731, 9.84], [4.318, 4.646, 7.006], [6.834, 0.276, 7.319], [2.111, 5.551, 9.656], [11.01, 10.656, 6.819], [7.58, 3.634, 6.068], [4.955, 1.311, 10.354], [5.967, 8.513, 5.901], [9.058, 8.758, 4.358], [7.467, 0.57, 3.684], [5.179, 10.116, 2.452], [3.722, 7.989, 0.105], [10.429, 5.088, 11.36], [3.217, 10.556, 6.964], [1.892, 0.262, 3.574]], "Ti": [[8.679, 1.32, 9.59], [2.577, 11.357, 0.494], [10.654, 6.76, 2.674], [8.979, 6.126, 8.306], [2.26, 8.959, 4.606], [2.854, 7.43, 7.288]]}}, "structure_relaxed_by_dft": {"cubic_cell_side_angstrom": 11.522, "positions_angstrom": {"O": [[7.538, 0.421, 5.54], [1.139, 9.918, 3.565], [3.648, 6.426, 1.304], [1.384, 0.509, 1.756], [9.862, 5.127, 9.362], [11.143, 10.751, 8.69], [0.511, 1.263, 4.299], [6.776, 9.81, 6.733], [9.317, 5.539, 2.74], [8.487, 5.444, 11.437], [6.813, 2.223, 7.166], [1.539, 7.498, 5.671], [10.958, 6.511, 0.769], [11.232, 4.727, 5.943], [3.898, 8.692, 5.92], [3.732, 6.104, 6.092], [3.812, 6.334, 8.551], [0.588, 4.802, 10.401], [8.153, 5.175, 6.933], [5.776, 4.77, 8.252], [9.718, 8.334, 2.61], [8.322, 10.322, 3.681], [3.012, 10.771, 4.979], [3.32, 4.695, 4.083], [3.138, 1.746, 3.893], [2.607, 9.384, 0.514], [5.555, 9.614, 4.128], [4.949, 7.976, 10.21], [3.741, 2.869, 6.323], [10.679, 3.374, 3.744], [6.462, 11.452, 2.078], [7.963, 2.965, 10.183], [3.547, 11.014, 2.383], [2.741, 4.183, 8.181], [6.495, 0.778, 9.44], [2.302, 7.108, 10.582], [1.058, 9.908, 6.301], [7.433, 7.778, 4.818], [10.244, 7.19, 7.466], [8.781, 1.632, 3.016], [3.025, 7.745, 3.432], [3.329, 4.526, 10.691], [5.842, 7.335, 7.28], [10.112, 1.894, 8.772], [10.423, 7.234, 4.744], [7.636, 7.002, 9.157], [5.45, 2.863, 11.327], [10.193, 3.608, 0.951], [1.049, 2.716, 6.524], [9.782, 0.585, 10.823], [1.105, 2.163, 9.295], [0.786, 6.184, 3.19], [8.435, 11.5, 8.162], [7.465, 3.565, 1.573], [3.125, 1.778, 0.258], [1.277, 11.42, 10.753], [2.134, 0.396, 7.544], [4.842, 11.305, 7.295], [3.899, 1.828, 8.987], [2.164, 4.31, 1.681], [2.908, 9.049, 8.106], [4.68, 3.475, 2.323], [5.905, 5.503, 10.788], [1.333, 6.421, 7.886], [9.279, 2.803, 6.118], [5.648, 4.172, 5.535], [10.707, 0.747, 6.218], [7.931, 3.9, 4.226], [5.188, 8.69, 1.269], [5.956, 1.799, 4.071], [9.703, 9.524, 5.912], [4.359, 11.219, 11.201]], "Ta": [[7.129, 4.128, 11.359], [2.307, 2.292, 7.843], [9.097, 3.62, 2.692], [11.041, 2.604, 5.436], [3.569, 3.495, 0.75], [11.467, 6.5, 6.215], [4.458, 2.998, 4.195], [5.785, 6.582, 9.199], [2.587, 5.869, 2.858], [11.39, 0.726, 9.798], [4.348, 4.632, 7.038], [6.809, 0.289, 7.291], [2.102, 5.527, 9.61], [10.954, 10.59, 6.813], [7.566, 3.646, 6.054], [4.939, 1.272, 10.372], [5.932, 8.504, 5.836], [9.007, 8.7, 4.328], [7.45, 0.563, 3.648], [5.169, 10.134, 2.405], [3.704, 7.942, 0.141], [10.378, 5.052, 11.298], [3.185, 10.51, 6.915], [1.852, 0.27, 3.544]], "Ti": [[8.641, 1.32, 9.56], [2.553, 11.292, 0.502], [10.605, 6.738, 2.606], [8.964, 6.139, 8.265], [2.237, 8.909, 4.554], [2.892, 7.382, 7.21]]}}, "run_times": ["melt and quench on the learned potential PET-MAD-S 1.6 (with VASP's single points, to correct its pressure), 6 runs (102 atoms): 7,784 to 9,038 s each on 4 vCPUs (AMD EPYC).", "r²SCAN+rVV10 relaxation in VASP, 6 runs (102 atoms): 501 to 2,742 s each on 16 vCPUs (AMD EPYC, Intel Xeon).", "r²SCAN response to a field in VASP, 4 runs (102 atoms): 1,270 to 4,110 s each on 16 vCPUs (AMD EPYC, Intel Xeon).", "r²SCAN+rVV10 force constants in VASP, 4 runs (102 atoms): 548 to 1,206 s each on 16 vCPUs (AMD EPYC, Intel Xeon).", "r²SCAN+rVV10 elastic constants in VASP, 6 runs (102 atoms): 1,158 to 1,487 s each on 16 vCPUs (AMD EPYC, Intel Xeon).", "HSE06 levels in VASP, 4 runs (102 atoms): 323 to 392 s each on 16 vCPUs (AMD EPYC).", "r²SCAN optical spectrum in VASP, 4 runs (102 atoms): 634 to 1,005 s each on 16 vCPUs (AMD EPYC, Intel Xeon).", "r²SCAN response to a field in VASP (again, by damped steps, as the Born charges had missed their sum rule), 2 runs (102 atoms): 4,344 to 5,020 s each on 16 vCPUs (AMD EPYC)."]}